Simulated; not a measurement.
{"formula": "GaRhCl6", "space_group": "C2", "property": "spin–orbit splittings at the band edges", "method": {"name": "r²SCAN with spin–orbit coupling", "program": "dft", "known_error": "In our tests on 11 semiconductors with no atom heavier than tellurium, r²SCAN's split-off energies were typically 5% under the measured ones (in Carrier and Wei, arXiv:cond-mat/0403409), while its gaps are usually too narrow, and its spin splittings have had only one test against measurement (Sakano et al., arXiv:1205.3005)."}, "notes": ["The bands, and so the gap, were made self-consistent with spin–orbit coupling, with no atom moved.", "Coordinates of k are in the reciprocal axes of the conventional cell.", "The remaining notes are on the crystal's structure and ground state.", "In our tests on compounds of Rh, Ir, Pd, Pt or Au with oxygen or a halogen, the gap in r²SCAN+rVV10 was typically 30 to 50% narrower than HSE06's, which may itself be too wide."], "structure": {"cell": {"a": 5.997, "b": 10.375, "c": 6.054, "beta": 108.54}, "sites": [["Ga", "2a", 0, 0, 0], ["Rh", "2a", 0, 0.3333, 0], ["Cl", "4c", 0.2208, 0.1686, 0.2332], ["Cl", "4c", 0.247, 0.4897, 0.2311], ["Cl", "4c", 0.2531, 0.8419, 0.2307]], "relaxed_in": "r²SCAN+rVV10", "starting_structure": "a guess, made by putting other elements into another crystal's structure, and relaxing or resizing it with learned potentials"}, "values": {"r²SCAN_gap_without_the_coupling_eV": 2.17, "r²SCAN_gap_with_the_coupling_eV": 2.17, "valence_top_at": "zone-boundary point k = (0, 1, 0)", "conduction_bottom_at": "near k = (0.03, 0.84, 0.48)", "valence_spin_splitting_meV": 0, "valence_spin_splitting_coefficient_α_eV_Å": "under 0.05", "conduction_spin_splitting_meV": 3, "conduction_spin_splitting_coefficient_α_eV_Å": "under 0.05"}, "ground_state": {"method": "r²SCAN+rVV10", "program": "dft", "energy_above_hull_meV_per_atom": 0, "magnetic_order": "none"}, "notes_on_the_results": {"notes": ["Without the coupling, neither edge is a threefold level that lies clear of the other bands, so no split-off energy is given.", "Spins at the valence edge: the band's two branches lie within 1 meV of each other. Near the zone-boundary point k = (0, 1, 0) they have no splitting that is linear in k, or one with a coefficient under 0.05 eV Å. The fit gives about 0.035, which is too small to be resolved here.", "Spins at the conduction edge: the band's two branches lie 2.6 meV apart. The edge lies 0.102 Å⁻¹ from the zone-boundary point k = (0, 1, 0.5), where time reversal makes them meet, and 1.7 meV lower than the band there. Near that point they have no splitting that is linear in k, or one with a coefficient under 0.05 eV Å. The fit gives about 0.020, which is too small to be resolved here."]}, "run_times": {"this_property": ["r²SCAN single point, 2 runs (8 atoms): 11 s (60 k-points) and 15 s (240 k-points) on 4 vCPUs (Intel Xeon).", "r²SCAN single point with band energies, 2 runs (8 atoms, 60 k-points): 19 s (bands at 42 k-points) and 31 s (bands at 115 k-points) on 4 vCPUs (Intel Xeon).", "r²SCAN+SOC single point with band energies (8 atoms, 60 k-points, with a search for the band edges over many further k-points): 13 s on 16 vCPUs (AMD EPYC).", "Together these used 8.5 vCPU-minutes."]}}